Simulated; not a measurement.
{"formula": "CaGd2Po4", "space_group": "P2/m", "property": "refractive index and optical absorption", "method": {"name": "r²SCAN+rVV10 by independent particles, moved to HSE06's gap, without excitons, local fields, phonons or spin–orbit coupling", "program": "dft", "known_error": "In our test on PbTe, whose gap spin–orbit coupling nearly closes, this method falsely made it a solar cell of 28% efficiency."}, "notes": ["In a magnet one shift for all transitions is crude, and those within an ion's own shell, which colour many such crystals, are missing. With Po, spin–orbit coupling could lower the edge by anything from almost nothing to about 1.2 eV, and no value from this spectrum is corrected for that. If p, d or f levels of Po form a band edge, spin–orbit coupling mixes them, which can brighten a weak or forbidden transition, though not one that parity forbids, and can shrink the spread between polarisations. r²SCAN+rVV10 misplaces the f levels of Gd, so the transitions from or to them are unreliable.", "Spin–orbit coupling, which is left out, may change the gap and this spectrum.", "The onsets share the error of HSE06's gap. We have no test against measurement on compounds of Po or At, and in our tests on 56 of Tl, Pb or Bi, HSE06 without spin–orbit coupling missed the measured gap by 0.5 eV on average, and was usually too wide.", "The remaining notes are on the crystal's structure and ground state.", "Nearly all the compounds of Po from which the hull is built are copies of like elements' compounds, so a missing competing phase is likelier than usual.", "The ground state's band edges weren't searched for again with spin–orbit coupling, so its gap with that may be too wide. The ground state's two gaps alone don't show whether spin–orbit coupling has inverted the bands.", "Without spin–orbit coupling, the gap in r²SCAN+rVV10 of a compound of Pb, Bi or Po can be far wider than the real one, as it is in PbTe and Bi₂Te₃.", "With spin–orbit coupling a gap in r²SCAN+rVV10 is usually too narrow, unless the bands are inverted, so it needn't be nearer the real one than the gap without.", "r²SCAN+rVV10 can choose the wrong magnetic order, or give one to a crystal that really has none."], "caution": "Some of these results are doubtful; see the notes after them.", "values": {"refractive_index_at_long_wavelengths": 3.0, "electronic_permittivity": 8.98, "refractive_index_at_589_nm": 4.11, "refractive_index_at_589_nm_by_polarisation": {"at 35° from c": 3.64, "along b": 4.0, "at 17° from a": 4.63}, "birefringence_at_long_wavelengths": 0.201, "birefringence_at_589_nm": 0.991, "abbe_number": null, "onset_of_direct_absorption_at_1_per_μm_eV": 1.76, "onset_above_band_gap_eV": 0.81, "onset_of_direct_absorption_at_10_per_μm_eV": 2.14, "direct_absorption_at_589_nm_per_μm": 6.4, "efficiency_of_an_ideal_solar_cell_0.5_μm_thick_by_direct_absorption_percent": 13.2}, "structure": {"cell": {"a": 7.718, "b": 4.505, "c": 7.826, "beta": 108.17}, "sites": [["Ca", "1a", 0, 0, 0], ["Gd", "1f", 0, 0.5, 0.5], ["Gd", "1g", 0.5, 0, 0.5], ["Po", "2m", 0.2516, 0, 0.7472], ["Po", "2n", 0.2612, 0.5, 0.2469]], "relaxed_in": "r²SCAN+rVV10", "starting_structure": "a guess, made by putting other elements into another crystal's structure, with its cell estimated from like compounds, by learned potentials and a fit to DFT's volumes"}, "ground_state": {"method": "r²SCAN+rVV10", "program": "dft", "energy_above_hull_meV_per_atom": 15, "magnetic_order": "antiferromagnetic"}, "notes_on_the_results": {"notes": ["Spin–orbit coupling takes much of r²SCAN+rVV10's gap, so this spectrum, which lacks it, may be far from the real one.", "Every transition is moved up by 0.19 eV, which makes the least direct gap 0.95 eV, as in HSE06. That is also its band gap.", "The transition across r²SCAN+rVV10's least direct gap is weak: its Kane energy 2|p|²/m is 0.02 eV, as a mean over polarisations. That is summed over the 2 transitions within about 0.03 eV of the lowest. The first transition at that point whose mean Kane energy is 1 eV or more lies 1.25 eV higher.", "Direct absorption that is under 1 per μm, but can still matter in a thick piece, begins at the least direct gap of 0.95 eV.", "Some polarisation reaches 1 per μm at 1.72 eV, and at 1.88 eV all of them do, a spread of 0.16 eV. The first polarisation lies along a and the last nearly perpendicular to the ab plane, 85° apart.", "Up to 8 eV, the mean ε₂, smoothed by 0.1 eV, has peaks of 12 at 2.6 eV and 12 at 5.1 eV.", "Light of 589 nm lies above the direct gap, so the index there is the real part of a complex one, which we haven't tested and which can change fast with the wavelength. The mean index doesn't rise from 656 nm to 486, where it is 3.70 and 3.67, so it has no Abbe number.", "Sunlight (AM1.5G) offers 51.1 mA/cm² above the band gap of 0.95 eV, of which a film 500 nm thick on a mirror, with no reflection at its front, absorbs 22.5. With only the radiative loss of a perfect absorber with that gap, a film's efficiency would be 13.2%."]}, "run_times": {"this_property": ["HSE06 single point with band energies, 2 runs (14 atoms, 20 k-points, bands at 4 k-points, spin-polarised): 1.7 to 1.8 min each on 32 vCPUs (Intel Xeon).", "PBEsol+U single point, 2 runs (14 atoms, 6 k-points, spin-polarised): 38 to 45 s each on 4 vCPUs (Intel Xeon).", "PBEsol+U search for the lowest filling of the orbitals (14 atoms, 6 k-points, spin-polarised, light settings): 2.6 min on 4 vCPUs (Intel Xeon).", "r²SCAN+rVV10 single point with independent-particle optics, 2 runs (14 atoms, 80 k-points, spin-polarised): 4.4 min (1 k-point for the optics, 83 empty bands) and 2.3 h (146 empty bands, k·p interpolation between the k-points) on 16 vCPUs (Intel Xeon).", "Together these used 39 vCPU-hours."]}}